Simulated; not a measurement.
{"material": "TiS on Si(110)", "family": "metallic compounds on silicon and germanium", "design": {"semiconductor": "Si", "face": "(110)", "contact": "TiS"}, "name": "TiS on Si(110)", "semiconductor": "Si", "semiconductor_face": "(110)", "contact": "TiS", "contact_structure": "relaxed from COD 9008918", "contact_space_group": "P6_3/mmc", "spin": "none, so any magnetic order is left out", "terminating_element": null, "segregated_element": null, "method": "Periodic cells of alternating semiconductor and contact, each with two interfaces and its own orientation of the contact, which takes the strain. The learned potential PET-MAD chose each cell's endings and arrangement. Our DFT code then relaxed all but the semiconductor's middle in r²SCAN (PAW, 480 eV). A barrier joins r²SCAN's Fermi level to the bulk's HSE06 band edges through the electrostatic potential in that middle, with spin–orbit coupling in the valence edge. It and the interface energy are means of the cell's two interfaces. The interface energy is against the bulk semiconductor and the strained contact, whose strain energy is the learned potential's, at the chemical potentials given, which are in the middle of any range that is left free, and against the pure element for any added atoms. That with no reservoir has each cell at the potentials that favour it least, of those that the two crystals allow. A relaxation has settled once its forces are under 0.12 eV/Å and the next step promises under 0.03 eV, or once they are under 0.35 eV/Å and two steps have gained under 0.03 eV.", "check_against_measurements": {"summary": "This method failed its comparison with measurements on such contacts. Against published barriers of 12 compound contacts on Si and Ge, half of them sputtered nitrides and most with one reading, it was 0.30 eV off (root mean square). The difference between two contacts was 0.36 eV off, which is worse than the 0.26 eV of predicting none, and had the right sign in only 7 of 18 pairs that differ by 0.2 eV or more. Three of the nitrides, including the worst miss, had an amorphous layer at the interface, which the calculation lacks, but it fails without them too. SiGe and interface energies are unchecked. So these values are this method's, and aren't known to be a real contact's.", "properties": {}}, "notes": ["every interface is clean and at 0 K; the search lets the outer 3 to 4 Å of each crystal mix, which for a reactive metal can take up most or all of the contact, as that may be only 11 Å thick", "the search is short and can miss the lowest arrangement, and the barriers have no image lowering or band bending", "the k-mesh is shifted to leave out the zone's centre, so states at a band's very edge aren't sampled; a negative barrier means that the Fermi level lies in the band, and its size is rough", "VASP supplied the band edges' small steps from the k-mesh to the true extrema, and the spin–orbit shift"], "caution": "Some of these results are doubtful; see the notes after them.", "electron_barrier_eV": 0.36, "hole_barrier_eV": 0.75, "hse06_band_gap_eV": 1.12, "interface_energy_J_per_m2": 1.41, "interface_energy_with_no_reservoir_J_per_m2": 2.51, "values_are": "means over the cells", "cells_without_a_result": 0, "barrier_standard_error_eV": 0.11, "barrier_standard_error_is": "from these cells' scatter", "chemical_potentials_against_the_elements_eV": {"Si": 0.0, "Ti": -1.59, "S": -1.59}, "cells": [{"contact_face": "(0001)", "contact_strains_percent": [-1.9, -3.9], "area_angstrom2": 104.6, "formula": "S72Si130Ti60", "electron_barrier_eV": 0.03, "hole_barrier_eV": 1.09, "interface_energy_J_per_m2": 1.32, "k_mesh": [6, 2, 1], "largest_force_eV_per_angstrom": 0.105, "relaxation_settled": true, "thickest_mixed_layer_angstrom": 0.0, "contact_atoms": 132, "contact_atoms_over_3.6_angstrom_from_the_semiconductors": 108, "structure_from_the_learned_potential": {"lattice_angstrom": [[0.0, 5.44, 0.0], [-19.232, 0.0, 0.0], [-9.333, -1.829, 43.274]], "species": ["S", "S", "S", "S", "S", "S", "S", "S", "S", "S", "S", "S", "Ti", "Ti", "Ti", "Ti", "Ti", "Ti", "Ti", "Ti", "Ti", "Ti", "Ti", "Ti", "S", "S", "S", "S", "S", "S", "S", "S", "S", "S", "S", "S", "Si", "Si", "Si", "Si", "Si", "Si", "Si", "Si", "Si", "Si", "Si", "Si", "Si", "Si", "Si", "Si", "Si", "Si", "Si", "Si", "Si", "Si", "Si", "Si", "Si", "Si", "Si", "Si", "Si", "Si", "Si", "Si", "Si", "Si", "Si", "Si", "Si", "Si", "Si", "Si", "Si", "Si", "Si", "Si", "Si", "Si", "Si", "Si", "Si", "Si", "Si", "Si", "Si", "Si", "Si", "Si", "Si", "Si", "Si", "Si", "Si", "Si", "Si", "Si", "Si", "Si", "Si", "Si", "Si", "Si", "Si", "Si", "Si", "Si", "Si", "Si", "Si", "Si", "Si", "Si", "Si", "Si", "Si", "Si", "Si", "Si", "Si", "Si", "Si", "Si", "Si", "Si", "Si", "Si", "Si", "Si", "Si", "Si", "Si", "Si", "Si", "Si", "Si", "Si", "Si", "Si", "Si", "Si", "Si", "Si", "Si", "Si", "Si", "Si", "Si", "Si", "Si", "Si", "Si", "Si", "Si", "Si", "Si", "Si", "Si", "Si", "Si", "Si", "Si", "Si", "S", "S", "S", "S", "S", "S", "S", "S", "S", "S", "S", "S", "Ti", "Ti", "Ti", "Ti", "Ti", "Ti", "Ti", "Ti", "Ti", "Ti", "Ti", "Ti", "S", "S", "S", "S", "S", "S", "S", "S", "S", "S", "S", "S", "Ti", "Ti", "Ti", "Ti", "Ti", "Ti", "Ti", "Ti", "Ti", "Ti", "Ti", "Ti", "S", "S", "S", "S", "S", "S", "S", "S", "S", "S", "S", "S", "Ti", "Ti", "Ti", "Ti", "Ti", "Ti", "Ti", "Ti", "Ti", "Ti", "Ti", "Ti", "S", "S", "S", "S", "S", "S", "S", "S", "S", "S", "S", "S", "Ti", "Ti", "Ti", "Ti", "Ti", "Ti", "Ti", "Ti", "Ti", "Ti", "Ti", "Ti"], "cartesian_positions_angstrom": [[-11.684, 3.856, -16.908], [-13.289, 1.138, -16.9], [-14.888, 3.875, -16.851], [-10.087, 1.143, -16.85], [-8.507, 3.866, -16.787], [-16.478, 1.15, -16.776], [-18.064, 3.855, -16.712], [-6.925, 1.124, -16.702], [-5.318, 3.837, -16.676], [-2.068, 3.831, -16.654], [-0.446, 1.114, -16.656], [-3.697, 1.102, -16.636], [-13.281, 2.956, -15.279], [-11.692, 0.209, -15.278], [-10.134, 2.984, -15.202], [-14.851, 0.266, -15.192], [-16.386, 2.983, -15.099], [-8.589, 0.231, -15.089], [-7.002, 2.964, -15.046], [-0.391, 2.965, -15.012], [-3.712, 2.958, -14.999], [-17.99, 0.231, -15.022], [-5.373, 0.206, -14.984], [-2.047, 0.204, -14.966], [-11.729, 2.005, -13.812], [-13.25, 4.776, -13.807], [-14.709, 2.048, -13.62], [-10.314, 4.749, -13.618], [-2.038, 2.078, -13.512], [-5.388, 2.071, -13.519], [-8.679, 2.052, -13.572], [-17.936, 2.076, -13.535], [-16.276, 4.792, -13.558], [-3.722, 4.792, -13.478], [-0.348, 4.796, -13.487], [-7.074, 4.782, -13.508], [-13.568, 2.836, -11.709], [-11.388, 3.965, -11.683], [-15.564, 4.089, -11.508], [-9.399, 2.712, -11.505], [-17.46, 2.739, -11.433], [-7.514, 4.074, -11.419], [-5.646, 2.722, -11.391], [-1.946, 2.731, -11.376], [-0.095, 4.095, -11.381], [-3.797, 4.087, -11.364], [-13.472, 1.373, -9.801], [-11.513, 5.442, -9.794], [-15.428, 0.06, -9.65], [-9.551, 1.31, -9.644], [-17.364, 1.36, -9.562], [-7.617, 0.016, -9.553], [-5.715, 1.35, -9.517], [-0.035, 0.031, -9.513], [-1.931, 1.36, -9.501], [-3.82, 0.022, -9.496], [-13.447, 2.704, -7.803], [-11.542, 4.104, -7.799], [-15.36, 4.095, -7.737], [-9.629, 2.716, -7.733], [-17.295, 2.749, -7.672], [-7.692, 4.059, -7.669], [-5.76, 2.734, -7.632], [-1.917, 2.741, -7.618], [-19.227, 4.078, -7.634], [-3.838, 4.073, -7.617], [-13.449, 1.381, -5.818], [-9.636, 1.365, -5.788], [-5.78, 1.346, -5.745], [-1.914, 1.349, -5.739], [-17.282, 1.362, -5.768], [-11.547, -0.014, -5.814], [-7.713, 0.004, -5.765], [-3.846, 0.017, -5.736], [0.018, 0.018, -5.744], [-15.36, -0.0, -5.788], [-11.539, 4.08, -3.846], [-7.693, 4.08, -3.846], [-3.846, 4.08, -3.846], [0.0, 4.08, -3.846], [-15.386, 4.08, -3.846], [-9.616, 2.72, -3.846], [-5.77, 2.72, -3.846], [-1.923, 2.72, -3.846], [-17.309, 2.72, -3.846], [-13.462, 2.72, -3.846], [-9.616, 1.36, -1.923], [-5.77, 1.36, -1.923], [-1.923, 1.36, -1.923], [-17.309, 1.36, -1.923], [-13.462, 1.36, -1.923], [-7.693, 0.0, -1.923], [-3.846, 0.0, -1.923], [-19.232, 0.0, -1.923], [-15.386, 0.0, -1.923], [-11.539, 0.0, -1.923], [-7.693, 4.08, 0.0], [-3.846, 4.08, 0.0], [0.0, 4.08, 0.0], [-15.386, 4.08, 0.0], [-11.539, 4.08, 0.0], [-5.77, 2.72, 0.0], [-1.923, 2.72, 0.0], [-17.309, 2.72, 0.0], [-13.462, 2.72, 0.0], [-9.616, 2.72, 0.0], [-5.77, 1.36, 1.923], [-1.923, 1.36, 1.923], [-17.309, 1.36, 1.923], [-13.462, 1.36, 1.923], [-9.616, 1.36, 1.923], [-3.846, 0.0, 1.923], [-19.232, 0.0, 1.923], [-15.386, 0.0, 1.923], [-11.539, 0.0, 1.923], [-7.693, 0.0, 1.923], [-3.846, 4.08, 3.846], [0.0, 4.08, 3.846], [-15.386, 4.08, 3.846], [-11.539, 4.08, 3.846], [-7.693, 4.08, 3.846], [-1.923, 2.72, 3.846], [-17.309, 2.72, 3.846], [-13.462, 2.72, 3.846], [-9.616, 2.72, 3.846], [-5.77, 2.72, 3.846], [-1.93, 1.343, 5.735], [-17.298, 1.342, 5.744], [-13.444, 1.361, 5.787], [-9.63, 1.377, 5.814], [-5.796, 1.356, 5.763], [0.0, 0.011, 5.739], [-15.367, -0.002, 5.769], [-11.533, -0.018, 5.816], [-7.721, -0.005, 5.787], [-3.865, 0.014, 5.744], [-19.239, 4.059, 7.618], [-1.93, 2.728, 7.616], [-3.85, 4.066, 7.631], [-17.318, 2.723, 7.634], [-5.783, 2.742, 7.665], [-15.384, 4.05, 7.674], [-7.72, 4.081, 7.729], [-13.451, 2.703, 7.739], [-9.638, 2.697, 7.798], [-11.54, 4.097, 7.799], [-1.918, 1.339, 9.494], [-0.03, 0.002, 9.5], [-3.814, 0.013, 9.513], [-17.365, 1.33, 9.512], [-5.715, 1.346, 9.547], [-15.462, 0.003, 9.561], [-7.648, 0.05, 9.636], [-13.524, 1.298, 9.653], [-9.608, 1.355, 9.786], [-11.568, 5.424, 9.8], [-1.901, 2.716, 11.359], [-17.429, 2.707, 11.377], [-0.048, 4.07, 11.373], [-3.751, 4.08, 11.385], [-5.62, 2.729, 11.412], [-15.56, 4.061, 11.43], [-7.504, 4.091, 11.497], [-13.664, 2.712, 11.508], [-9.486, 2.833, 11.668], [-11.662, 3.968, 11.715], [-5.187, 2.018, 13.501], [-17.692, 2.006, 13.486], [-1.83, 2.008, 13.474], [-16.052, 4.727, 13.529], [-14.399, 2.011, 13.558], [-6.795, 4.75, 13.565], [-3.496, 4.73, 13.514], [-0.146, 4.724, 13.508], [-8.437, 2.053, 13.612], [-12.837, 4.758, 13.622], [-9.858, 4.8, 13.801], [-11.383, 2.03, 13.81], [-0.153, 1.158, 14.968], [-3.482, 1.158, 14.98], [-16.106, 1.129, 15.027], [-1.817, 3.842, 14.997], [-17.734, 3.835, 15.014], [-5.115, 3.838, 15.038], [-6.709, 1.135, 15.081], [-14.511, 3.82, 15.102], [-8.258, 3.821, 15.192], [-12.981, 1.097, 15.198], [-9.82, 1.156, 15.274], [-11.41, 3.852, 15.28], [-1.802, 0.262, 16.632], [-17.787, 0.247, 16.66], [-0.173, 2.971, 16.653], [-3.426, 2.969, 16.668], [-5.038, 0.244, 16.692], [-16.179, 2.945, 16.716], [-6.626, 2.942, 16.776], [-14.601, 0.21, 16.782], [-8.212, 0.226, 16.841], [-13.016, 2.928, 16.852], [-11.418, 0.228, 16.897], [-9.813, 2.952, 16.9], [-13.039, 1.111, 18.447], [-11.431, 3.834, 18.472], [-16.213, 1.125, 18.342], [-14.626, 3.837, 18.398], [-0.178, 1.136, 18.271], [-17.802, 3.859, 18.298], [-3.403, 1.137, 18.283], [-1.792, 3.868, 18.268], [-6.594, 1.125, 18.379], [-5.002, 3.862, 18.326], [-9.808, 1.117, 18.468], [-8.194, 3.843, 18.434], [-11.426, 2.01, 20.084], [-9.819, 4.731, 20.078], [-14.626, 2.019, 20.042], [-13.029, 4.734, 20.075], [-17.815, 2.028, 19.953], [-16.219, 4.745, 19.999], [-1.784, 2.03, 19.919], [-0.181, 4.748, 19.929], [-4.992, 2.029, 19.973], [-3.388, 4.751, 19.941], [-8.207, 2.016, 20.052], [-6.598, 4.743, 20.019], [-13.026, 1.122, 21.705], [-11.426, 3.84, 21.714], [-16.218, 1.124, 21.638], [-14.624, 3.841, 21.679], [-0.177, 1.13, 21.568], [-17.81, 3.844, 21.598], [-3.382, 1.136, 21.57], [-1.777, 3.852, 21.56], [-6.601, 1.132, 21.635], [-4.99, 3.853, 21.599], [-9.821, 1.124, 21.7], [-8.214, 3.846, 21.673], [-11.419, 0.225, 23.349], [-9.816, 2.947, 23.333], [-14.622, 0.221, 23.319], [-13.022, 2.943, 23.349], [-17.812, 0.228, 23.23], [-16.217, 2.942, 23.28], [-1.781, 0.244, 23.186], [-0.176, 2.957, 23.2], [-4.997, 0.245, 23.215], [-3.388, 2.967, 23.194], [-8.211, 0.232, 23.294], [-6.607, 2.959, 23.253], [-13.026, 1.106, 25.002], [-11.411, 3.838, 25.008], [-16.226, 1.115, 24.933], [-14.633, 3.838, 24.981], [-0.166, 1.135, 24.827], [-17.809, 3.852, 24.88], [-3.395, 1.143, 24.803], [-1.772, 3.861, 24.8], [-6.606, 1.136, 24.89], [-5.011, 3.864, 24.837], [-9.799, 1.114, 24.986], [-8.202, 3.849, 24.947]]}, "structure_relaxed_in_r2scan": {"lattice_angstrom": [[0.0, 5.44, 0.0], [-19.232, 0.0, 0.0], [-9.359, -1.931, 43.246]], "species": ["S", "S", "S", "S", "S", "S", "S", "S", "S", "S", "S", "S", "Ti", "Ti", "Ti", "Ti", "Ti", "Ti", "Ti", "Ti", "Ti", "Ti", "Ti", "Ti", "S", "S", "S", "S", "S", "S", "S", "S", "S", "S", "S", "S", "Si", "Si", "Si", "Si", "Si", "Si", "Si", "Si", "Si", "Si", "Si", "Si", "Si", "Si", "Si", "Si", "Si", "Si", "Si", "Si", "Si", "Si", "Si", "Si", "Si", "Si", "Si", "Si", "Si", "Si", "Si", "Si", "Si", "Si", "Si", "Si", "Si", "Si", "Si", "Si", "Si", "Si", "Si", "Si", "Si", "Si", "Si", "Si", "Si", "Si", "Si", "Si", "Si", "Si", "Si", "Si", "Si", "Si", "Si", "Si", "Si", "Si", "Si", "Si", "Si", "Si", "Si", "Si", "Si", "Si", "Si", "Si", "Si", "Si", "Si", "Si", "Si", "Si", "Si", "Si", "Si", "Si", "Si", "Si", "Si", "Si", "Si", "Si", "Si", "Si", "Si", "Si", "Si", "Si", "Si", "Si", "Si", "Si", "Si", "Si", "Si", "Si", "Si", "Si", "Si", "Si", "Si", "Si", "Si", "Si", "Si", "Si", "Si", "Si", "Si", "Si", "Si", "Si", "Si", "Si", "Si", "Si", "Si", "Si", "Si", "Si", "Si", "Si", "Si", "Si", "S", "S", "S", "S", "S", "S", "S", "S", "S", "S", "S", "S", "Ti", "Ti", "Ti", "Ti", "Ti", "Ti", "Ti", "Ti", "Ti", "Ti", "Ti", "Ti", "S", "S", "S", "S", "S", "S", "S", "S", "S", "S", "S", "S", "Ti", "Ti", "Ti", "Ti", "Ti", "Ti", "Ti", "Ti", "Ti", "Ti", "Ti", "Ti", "S", "S", "S", "S", "S", "S", "S", "S", "S", "S", "S", "S", "Ti", "Ti", "Ti", "Ti", "Ti", "Ti", "Ti", "Ti", "Ti", "Ti", "Ti", "Ti", "S", "S", "S", "S", "S", "S", "S", "S", "S", "S", "S", "S", "Ti", "Ti", "Ti", "Ti", "Ti", "Ti", "Ti", "Ti", "Ti", "Ti", "Ti", "Ti"], "cartesian_positions_angstrom": [[-11.525, 3.929, -16.872], [-13.122, 1.208, -16.853], [-14.715, 3.926, -16.8], [-9.932, 1.211, -16.852], [-8.346, 3.93, -16.801], [-16.305, 1.19, -16.725], [-17.909, 3.893, -16.682], [-6.762, 1.194, -16.727], [-5.163, 3.897, -16.685], [-1.922, 3.88, -16.647], [-0.297, 1.16, -16.644], [-3.548, 1.162, -16.647], [-13.107, 3.042, -15.214], [-11.529, 0.309, -15.246], [-9.952, 3.045, -15.211], [-14.653, 0.306, -15.118], [-16.225, 3.026, -15.048], [-8.41, 0.306, -15.113], [-6.84, 3.028, -15.048], [-0.259, 2.998, -14.995], [-3.58, 2.999, -14.996], [-17.856, 0.264, -14.991], [-5.213, 0.264, -14.991], [-1.921, 0.255, -14.959], [-11.531, 2.138, -13.75], [-12.996, 4.835, -13.668], [-14.54, 2.102, -13.567], [-10.077, 4.834, -13.659], [-1.919, 2.116, -13.501], [-5.262, 2.111, -13.512], [-8.521, 2.1, -13.563], [-17.805, 2.112, -13.513], [-16.134, 4.833, -13.498], [-3.601, 4.825, -13.464], [-0.236, 4.825, -13.465], [-6.931, 4.834, -13.495], [-13.636, 2.777, -11.548], [-11.524, 3.906, -11.808], [-15.567, 4.089, -11.441], [-9.424, 2.772, -11.542], [-17.45, 2.745, -11.393], [-7.498, 4.092, -11.438], [-5.618, 2.744, -11.392], [-1.919, 2.741, -11.359], [-0.072, 4.116, -11.363], [-3.765, 4.116, -11.362], [-13.489, 1.317, -9.723], [-11.537, 5.386, -9.881], [-15.437, 0.034, -9.587], [-9.585, 1.314, -9.718], [-17.353, 1.358, -9.538], [-7.633, 0.036, -9.585], [-5.717, 1.358, -9.536], [-0.023, 0.036, -9.498], [-1.919, 1.364, -9.499], [-3.815, 0.036, -9.497], [-13.445, 2.698, -7.781], [-11.541, 4.103, -7.848], [-15.375, 4.061, -7.707], [-9.637, 2.7, -7.781], [-17.309, 2.736, -7.649], [-7.706, 4.063, -7.704], [-5.769, 2.74, -7.649], [-1.922, 2.745, -7.617], [-19.23, 4.074, -7.625], [-3.845, 4.075, -7.624], [-13.441, 1.371, -5.806], [-9.638, 1.372, -5.807], [-5.789, 1.351, -5.755], [-1.923, 1.351, -5.737], [-17.291, 1.348, -5.754], [-11.539, -0.032, -5.836], [-7.719, -0.005, -5.78], [-3.854, 0.017, -5.738], [0.007, 0.015, -5.739], [-15.359, -0.007, -5.782], [-11.539, 4.08, -3.846], [-7.693, 4.08, -3.846], [-3.846, 4.08, -3.846], [0.0, 4.08, -3.846], [-15.386, 4.08, -3.846], [-9.616, 2.72, -3.846], [-5.77, 2.72, -3.846], [-1.923, 2.72, -3.846], [-17.309, 2.72, -3.846], [-13.462, 2.72, -3.846], [-9.616, 1.36, -1.923], [-5.77, 1.36, -1.923], [-1.923, 1.36, -1.923], [-17.309, 1.36, -1.923], [-13.462, 1.36, -1.923], [-7.693, 0.0, -1.923], [-3.846, 0.0, -1.923], [-19.232, 0.0, -1.923], [-15.386, 0.0, -1.923], [-11.539, 0.0, -1.923], [-7.693, 4.08, 0.0], [-3.846, 4.08, 0.0], [0.0, 4.08, 0.0], [-15.386, 4.08, 0.0], [-11.539, 4.08, 0.0], [-5.77, 2.72, 0.0], [-1.923, 2.72, 0.0], [-17.309, 2.72, 0.0], [-13.462, 2.72, 0.0], [-9.616, 2.72, 0.0], [-5.77, 1.36, 1.923], [-1.923, 1.36, 1.923], [-17.309, 1.36, 1.923], [-13.462, 1.36, 1.923], [-9.616, 1.36, 1.923], [-3.846, 0.0, 1.923], [-19.232, 0.0, 1.923], [-15.386, 0.0, 1.923], [-11.539, 0.0, 1.923], [-7.693, 0.0, 1.923], [-3.846, 4.08, 3.846], [0.0, 4.08, 3.846], [-15.386, 4.08, 3.846], [-11.539, 4.08, 3.846], [-7.693, 4.08, 3.846], [-1.923, 2.72, 3.846], [-17.309, 2.72, 3.846], [-13.462, 2.72, 3.846], [-9.616, 2.72, 3.846], [-5.77, 2.72, 3.846], [-1.941, 1.344, 5.738], [-17.311, 1.344, 5.739], [-13.447, 1.364, 5.779], [-9.63, 1.387, 5.83], [-5.807, 1.364, 5.78], [-0.01, 0.009, 5.737], [-15.377, 0.009, 5.756], [-11.531, -0.014, 5.806], [-7.726, -0.015, 5.809], [-3.876, 0.01, 5.754], [-19.248, 4.058, 7.618], [-1.94, 2.728, 7.623], [-3.863, 4.062, 7.649], [-17.326, 2.727, 7.625], [-5.8, 2.739, 7.703], [-15.403, 4.062, 7.651], [-7.733, 4.097, 7.784], [-13.469, 2.734, 7.704], [-9.637, 2.692, 7.841], [-11.541, 4.097, 7.779], [-1.918, 1.33, 9.497], [-0.022, 0.002, 9.499], [-3.819, 0.008, 9.534], [-17.358, 1.33, 9.5], [-5.734, 1.332, 9.587], [-15.456, 0.007, 9.538], [-7.68, 0.048, 9.717], [-13.537, 1.328, 9.591], [-9.634, 1.414, 9.876], [-11.585, 5.486, 9.716], [-1.878, 2.691, 11.362], [-17.417, 2.692, 11.364], [-0.032, 4.066, 11.358], [-3.731, 4.064, 11.391], [-5.612, 2.716, 11.438], [-15.563, 4.063, 11.395], [-7.542, 4.03, 11.546], [-13.68, 2.716, 11.444], [-9.654, 2.901, 11.796], [-11.751, 4.033, 11.552], [-5.063, 1.979, 13.498], [-17.594, 1.987, 13.466], [-1.726, 1.987, 13.465], [-15.934, 4.7, 13.511], [-14.266, 1.978, 13.498], [-6.657, 4.711, 13.565], [-3.39, 4.7, 13.512], [-0.044, 4.696, 13.499], [-8.209, 1.979, 13.673], [-12.678, 4.712, 13.562], [-9.668, 4.677, 13.748], [-11.129, 1.976, 13.658], [-0.046, 1.117, 14.959], [-3.342, 1.111, 14.989], [-15.986, 1.106, 14.993], [-1.706, 3.814, 14.995], [-17.618, 3.814, 14.995], [-4.973, 3.788, 15.048], [-6.546, 1.068, 15.112], [-14.358, 3.785, 15.048], [-8.094, 3.775, 15.215], [-12.789, 1.065, 15.118], [-9.677, 1.063, 15.247], [-11.25, 3.767, 15.208], [-1.673, 0.214, 16.644], [-17.654, 0.211, 16.647], [-0.046, 2.933, 16.647], [-3.292, 2.921, 16.68], [-4.896, 0.184, 16.724], [-16.038, 2.915, 16.685], [-6.487, 2.888, 16.799], [-14.44, 0.178, 16.728], [-8.081, 0.166, 16.852], [-12.856, 2.883, 16.802], [-11.27, 0.162, 16.854], [-9.677, 2.885, 16.873], [-12.88, 1.066, 18.396], [-11.289, 3.784, 18.439], [-16.064, 1.087, 18.296], [-14.47, 3.803, 18.347], [-0.045, 1.097, 18.254], [-17.666, 3.82, 18.272], [-3.264, 1.091, 18.286], [-1.657, 3.823, 18.267], [-6.468, 1.069, 18.385], [-4.866, 3.806, 18.335], [-9.682, 1.052, 18.451], [-8.071, 3.786, 18.433], [-11.288, 1.963, 20.066], [-9.684, 4.68, 20.074], [-14.481, 1.981, 20.0], [-12.886, 4.691, 20.044], [-17.672, 1.99, 19.926], [-16.074, 4.707, 19.962], [-1.65, 1.991, 19.917], [-0.043, 4.712, 19.916], [-4.862, 1.982, 19.979], [-3.256, 4.708, 19.945], [-8.076, 1.963, 20.053], [-6.469, 4.692, 20.023], [-12.892, 1.075, 21.676], [-11.291, 3.786, 21.696], [-16.077, 1.086, 21.602], [-14.487, 3.797, 21.644], [-0.039, 1.096, 21.55], [-17.672, 3.807, 21.57], [-3.253, 1.093, 21.57], [-1.645, 3.813, 21.552], [-6.47, 1.08, 21.642], [-4.861, 3.804, 21.604], [-9.686, 1.07, 21.694], [-8.078, 3.79, 21.676], [-11.288, 0.172, 23.33], [-9.681, 2.892, 23.329], [-14.489, 0.176, 23.285], [-12.891, 2.892, 23.32], [-17.677, 0.192, 23.203], [-16.082, 2.902, 23.247], [-1.647, 0.204, 23.172], [-0.043, 2.92, 23.181], [-4.861, 0.192, 23.222], [-3.255, 2.92, 23.193], [-8.074, 0.175, 23.301], [-6.469, 2.902, 23.267], [-12.895, 1.062, 24.974], [-11.285, 3.786, 24.991], [-16.091, 1.08, 24.899], [-14.497, 3.795, 24.95], [-0.042, 1.097, 24.808], [-17.682, 3.817, 24.851], [-3.259, 1.097, 24.813], [-1.649, 3.831, 24.796], [-6.462, 1.077, 24.91], [-4.86, 3.815, 24.86], [-9.672, 1.06, 24.979], [-8.065, 3.793, 24.959]]}}, {"contact_face": "(10-10)", "contact_strains_percent": [3.8, -3.9], "area_angstrom2": 104.6, "formula": "S50Si125Ti42", "electron_barrier_eV": 0.44, "hole_barrier_eV": 0.67, "interface_energy_J_per_m2": 1.43, "k_mesh": [4, 2, 1], "largest_force_eV_per_angstrom": 0.059, "relaxation_settled": true, "thickest_mixed_layer_angstrom": 0.0, "contact_atoms": 92, "contact_atoms_over_3.6_angstrom_from_the_semiconductors": 71, "structure_from_the_learned_potential": {"lattice_angstrom": [[-7.693, 5.44, 0.0], [-3.846, -10.879, 0.0], [3.627, -1.352, 38.38]], "species": ["S", "S", "S", "S", "S", "Ti", "Ti", "Ti", "Ti", "Ti", "Ti", "Ti", "Ti", "Ti", "S", "S", "S", "S", "S", "Ti", "S", "S", "S", "S", "S", "Ti", "Si", "Si", "Si", "Si", "Si", "Si", "Si", "Si", "Si", "Si", "Si", "Si", "Si", "Si", "Si", "Si", "Si", "Si", "Si", "Si", "Si", "Si", "Si", "Si", "Si", "Si", "Si", "Si", "Si", "Si", "Si", "Si", "Si", "Si", "Si", "Si", "Si", "Si", "Si", "Si", "Si", "Si", "Si", "Si", "Si", "Si", "Si", "Si", "Si", "Si", "Si", "Si", "Si", "Si", "Si", "Si", "Si", "Si", "Si", "Si", "Si", "Si", "Si", "Si", "Si", "Si", "Si", "Si", "Si", "Si", "Si", "Si", "Si", "Si", "Si", "Si", "Si", "Si", "Si", "Si", "Si", "Si", "Si", "Si", "Si", "Si", "Si", "Si", "Si", "Si", "Si", "Si", "Si", "Si", "Si", "Si", "Si", "Si", "Si", "Si", "Si", "Si", "Si", "Si", "Si", "Si", "Si", "Si", "Si", "Si", "Si", "Si", "Si", "Si", "Si", "Si", "Si", "Si", "Si", "Si", "Si", "Si", "Si", "Si", "Si", "Ti", "S", "S", "S", "S", "S", "S", "S", "S", "S", "S", "Ti", "Ti", "Ti", "Ti", "Ti", "Ti", "Ti", "Ti", "Ti", "Ti", "S", "S", "S", "S", "S", "S", "S", "S", "S", "S", "Ti", "Ti", "Ti", "Ti", "Ti", "Ti", "Ti", "Ti", "Ti", "Ti", "S", "S", "S", "S", "S", "S", "S", "S", "S", "S", "Ti", "Ti", "Ti", "Ti", "Ti", "Ti", "Ti", "Ti", "Ti", "Ti", "S", "S", "S", "S", "S"], "cartesian_positions_angstrom": [[-9.483, 0.349, -15.979], [-2.535, -1.807, -15.953], [-8.649, -2.981, -15.891], [-3.415, 1.453, -15.916], [-8.057, -6.35, -15.796], [-7.539, -0.907, -15.139], [-3.709, -3.716, -15.048], [-4.525, -0.57, -15.053], [-6.725, -4.518, -15.038], [-8.255, 2.236, -15.084], [-2.886, -7.069, -14.976], [-1.491, 0.199, -14.984], [-5.996, -7.491, -14.971], [-9.926, -4.779, -14.836], [-6.39, 0.874, -14.112], [-4.744, -5.605, -14.024], [-4.015, -8.893, -13.931], [-5.668, -2.508, -13.937], [-7.491, 4.27, -13.806], [-4.284, 1.861, -13.633], [-2.102, -3.643, -13.23], [-8.938, -1.138, -13.104], [-3.172, -0.128, -13.066], [-8.345, -4.752, -12.966], [-6.41, -7.588, -12.471], [-9.982, -3.09, -12.229], [-5.772, -2.438, -11.646], [-8.031, -6.449, -11.551], [-7.661, 3.944, -11.565], [-5.721, 2.684, -11.563], [-1.959, -2.698, -11.331], [-3.771, -1.253, -11.278], [-7.959, -1.716, -11.202], [-4.508, -7.756, -11.034], [-5.714, -4.043, -9.799], [-9.639, -3.94, -9.764], [-4.015, -5.678, -9.713], [-11.463, -5.452, -9.663], [-2.041, -4.269, -9.607], [-7.688, -5.286, -9.569], [-7.71, -0.005, -9.605], [-5.75, 1.401, -9.594], [-5.542, -9.361, -9.553], [-3.727, 0.223, -9.51], [-5.723, -2.699, -7.791], [-1.958, -2.788, -7.724], [-7.67, -6.772, -7.712], [-9.638, -2.713, -7.73], [-7.714, 4.03, -7.749], [-3.8, -1.313, -7.699], [-7.685, -1.379, -7.696], [-5.764, 2.741, -7.675], [-3.858, -6.77, -7.634], [-5.744, -8.141, -7.584], [-5.76, -4.048, -5.814], [-5.762, 1.361, -5.767], [-1.909, -4.081, -5.761], [-5.77, -9.544, -5.728], [-9.627, -4.078, -5.798], [-3.847, -0.004, -5.75], [-7.688, -5.422, -5.778], [-0.007, -0.028, -5.806], [-3.842, -5.404, -5.743], [-7.68, -0.008, -5.774], [-3.846, -1.36, -3.846], [-7.693, -6.8, -3.846], [-7.693, 4.08, -3.846], [-3.846, -6.8, -3.846], [-7.693, -1.36, -3.846], [-5.77, -8.159, -3.846], [-5.77, -2.72, -3.846], [-9.616, -2.72, -3.846], [-1.923, -2.72, -3.846], [-5.77, 2.72, -3.846], [-5.77, -9.519, -1.923], [-5.77, -4.08, -1.923], [-9.616, -4.08, -1.923], [-1.923, -4.08, -1.923], [-5.77, 1.36, -1.923], [-3.846, -5.44, -1.923], [-3.846, 0.0, -1.923], [-7.693, 0.0, -1.923], [0.0, 0.0, -1.923], [-7.693, -5.44, -1.923], [-3.846, -6.8, 0.0], [-3.846, -1.36, 0.0], [-7.693, -1.36, 0.0], [-7.693, 4.08, 0.0], [-7.693, -6.8, 0.0], [-1.923, -2.72, 0.0], [-5.77, -8.159, 0.0], [-5.77, 2.72, 0.0], [-9.616, -2.72, 0.0], [-5.77, -2.72, 0.0], [-1.923, -4.08, 1.923], [-5.77, -9.519, 1.923], [-5.77, 1.36, 1.923], [-9.616, -4.08, 1.923], [-5.77, -4.08, 1.923], [0.0, 0.0, 1.923], [-3.846, -5.44, 1.923], [-7.693, -5.44, 1.923], [-7.693, 0.0, 1.923], [-3.846, 0.0, 1.923], [-7.693, 4.08, 3.846], [-3.846, -6.8, 3.846], [-7.693, -6.8, 3.846], [-7.693, -1.36, 3.846], [-3.846, -1.36, 3.846], [-9.616, -2.72, 3.846], [-1.923, -2.72, 3.846], [-5.77, -2.72, 3.846], [-5.77, 2.72, 3.846], [-5.77, -8.159, 3.846], [-9.607, -4.081, 5.781], [-1.937, -4.063, 5.763], [-5.752, -4.094, 5.793], [-5.798, 1.382, 5.795], [-5.772, -9.553, 5.732], [-7.706, 0.005, 5.765], [0.003, 0.004, 5.772], [-3.881, 0.015, 5.754], [-7.688, -5.444, 5.768], [-3.831, -5.467, 5.799], [-7.685, -1.4, 7.653], [-1.968, -2.655, 7.657], [-7.656, -6.838, 7.66], [-5.744, -8.218, 7.637], [-3.819, -6.874, 7.718], [-5.817, 2.767, 7.731], [-5.767, -2.742, 7.74], [-3.916, -1.276, 7.712], [-7.724, 4.158, 7.749], [-9.575, -2.819, 7.771], [-1.97, -4.2, 9.419], [-7.732, -0.027, 9.553], [-3.978, 0.246, 9.568], [-3.876, -5.494, 9.641], [-5.83, -9.418, 9.656], [-5.748, -4.12, 9.701], [-7.518, -5.691, 9.696], [-6.017, 1.602, 9.785], [-9.444, -4.18, 9.752], [-11.479, -5.441, 9.791], [-6.374, -7.496, 11.02], [-7.896, -1.821, 11.084], [-1.8, -2.759, 11.187], [-7.278, 3.484, 11.192], [-3.657, -1.334, 11.22], [-5.68, -2.533, 11.518], [-4.141, -6.923, 11.503], [-9.863, -3.28, 12.115], [-8.198, -4.784, 12.862], [-7.269, -8.076, 12.896], [-2.968, -0.313, 12.979], [-1.997, -3.893, 12.989], [-8.785, -1.351, 13.029], [-7.019, 3.816, 13.528], [-4.594, -5.984, 13.622], [-6.237, 0.589, 13.771], [-3.911, -9.235, 13.739], [-5.505, -2.722, 13.766], [-9.709, -5.036, 14.74], [-5.052, 2.401, 14.817], [-1.188, -0.366, 14.702], [-6.572, -4.747, 14.674], [-2.7, -7.405, 14.81], [-8.153, 1.986, 14.798], [-3.566, -4.051, 14.869], [-5.867, -7.712, 14.826], [-4.372, -0.699, 14.874], [-7.384, -1.169, 14.985], [-3.09, 1.154, 15.727], [-7.798, -6.494, 15.731], [-2.402, -2.135, 15.75], [-8.456, -3.225, 15.74], [-9.337, 0.074, 15.792], [-4.255, -7.567, 16.691], [-5.177, -4.304, 16.68], [-11.246, -5.417, 16.636], [-5.822, -1.038, 16.791], [-6.624, 2.226, 16.691], [-9.306, -6.74, 17.618], [-10.035, -3.571, 17.524], [-4.706, 0.939, 17.542], [-3.248, -5.52, 17.62], [-3.908, -2.502, 17.636], [-6.198, -6.302, 17.619], [-7.087, -2.824, 17.765], [-5.45, -9.443, 17.71], [-7.764, 0.253, 17.684], [-0.865, -1.811, 17.669], [-7.398, -8.116, 18.605], [-8.145, -4.856, 18.648], [-2.806, -0.492, 18.573], [-9.051, -1.586, 18.644], [-1.984, -3.75, 18.617], [-4.717, -5.924, 19.593], [-5.454, -2.654, 19.592], [-3.841, -9.194, 19.555], [-6.193, 0.616, 19.569], [-6.968, 3.87, 19.566], [-9.673, -5.146, 20.663], [-2.85, -7.3, 20.765], [-5.025, 2.505, 20.581], [-3.557, -4.021, 20.514], [-4.271, -0.746, 20.603], [-6.625, -4.52, 20.616], [-7.401, -1.303, 20.457], [-5.792, -7.9, 20.415], [-8.119, 1.956, 20.528], [-1.21, -0.227, 20.398], [-7.74, -6.465, 21.551], [-8.531, -3.19, 21.529], [-3.095, 1.169, 21.473], [-9.323, 0.065, 21.47], [-2.358, -2.124, 21.397]]}, "structure_relaxed_in_r2scan": {"lattice_angstrom": [[-7.693, 5.44, 0.0], [-3.846, -10.879, 0.0], [3.629, -1.319, 38.364]], "species": ["S", "S", "S", "S", "S", "Ti", "Ti", "Ti", "Ti", "Ti", "Ti", "Ti", "Ti", "Ti", "S", "S", "S", "S", "S", "Ti", "S", "S", "S", "S", "S", "Ti", "Si", "Si", "Si", "Si", "Si", "Si", "Si", "Si", "Si", "Si", "Si", "Si", "Si", "Si", "Si", "Si", "Si", "Si", "Si", "Si", "Si", "Si", "Si", "Si", "Si", "Si", "Si", "Si", "Si", "Si", "Si", "Si", "Si", "Si", "Si", "Si", "Si", "Si", "Si", "Si", "Si", "Si", "Si", "Si", "Si", "Si", "Si", "Si", "Si", "Si", "Si", "Si", "Si", "Si", "Si", "Si", "Si", "Si", "Si", "Si", "Si", "Si", "Si", "Si", "Si", "Si", "Si", "Si", "Si", "Si", "Si", "Si", "Si", "Si", "Si", "Si", "Si", "Si", "Si", "Si", "Si", "Si", "Si", "Si", "Si", "Si", "Si", "Si", "Si", "Si", "Si", "Si", "Si", "Si", "Si", "Si", "Si", "Si", "Si", "Si", "Si", "Si", "Si", "Si", "Si", "Si", "Si", "Si", "Si", "Si", "Si", "Si", "Si", "Si", "Si", "Si", "Si", "Si", "Si", "Si", "Si", "Si", "Si", "Si", "Si", "Ti", "S", "S", "S", "S", "S", "S", "S", "S", "S", "S", "Ti", "Ti", "Ti", "Ti", "Ti", "Ti", "Ti", "Ti", "Ti", "Ti", "S", "S", "S", "S", "S", "S", "S", "S", "S", "S", "Ti", "Ti", "Ti", "Ti", "Ti", "Ti", "Ti", "Ti", "Ti", "Ti", "S", "S", "S", "S", "S", "S", "S", "S", "S", "S", "Ti", "Ti", "Ti", "Ti", "Ti", "Ti", "Ti", "Ti", "Ti", "Ti", "S", "S", "S", "S", "S"], "cartesian_positions_angstrom": [[-9.481, 0.306, -15.963], [-2.575, -1.834, -15.963], [-8.66, -3.003, -15.867], [-3.437, 1.439, -15.89], [-8.072, -6.348, -15.786], [-7.539, -0.912, -15.126], [-3.691, -3.794, -15.04], [-4.568, -0.538, -15.016], [-6.712, -4.519, -15.067], [-8.252, 2.164, -15.039], [-2.885, -7.103, -14.942], [-1.534, 0.187, -14.991], [-6.013, -7.555, -14.946], [-9.954, -4.767, -14.8], [-6.405, 0.873, -14.061], [-4.754, -5.654, -14.007], [-4.056, -8.908, -13.907], [-5.666, -2.521, -13.939], [-7.537, 4.241, -13.79], [-4.283, 1.844, -13.632], [-2.124, -3.692, -13.206], [-8.947, -1.143, -13.084], [-3.164, -0.122, -13.045], [-8.362, -4.747, -12.918], [-6.454, -7.613, -12.453], [-10.022, -3.07, -12.201], [-5.783, -2.45, -11.624], [-8.031, -6.437, -11.51], [-7.686, 3.928, -11.544], [-5.722, 2.709, -11.562], [-1.978, -2.726, -11.318], [-3.774, -1.268, -11.277], [-7.981, -1.73, -11.2], [-4.496, -7.724, -10.991], [-5.71, -4.038, -9.77], [-9.64, -3.943, -9.773], [-4.01, -5.668, -9.699], [-11.469, -5.439, -9.667], [-2.029, -4.283, -9.598], [-7.683, -5.276, -9.542], [-7.69, -0.008, -9.626], [-5.746, 1.409, -9.614], [-5.56, -9.354, -9.558], [-3.728, 0.228, -9.524], [-5.718, -2.674, -7.789], [-1.958, -2.789, -7.726], [-7.67, -6.776, -7.707], [-9.637, -2.718, -7.744], [-7.717, 4.023, -7.763], [-3.793, -1.301, -7.701], [-7.684, -1.369, -7.706], [-5.763, 2.739, -7.689], [-3.854, -6.773, -7.625], [-5.742, -8.144, -7.581], [-5.758, -4.045, -5.817], [-5.761, 1.366, -5.773], [-1.911, -4.078, -5.761], [-5.766, -9.544, -5.725], [-9.622, -4.076, -5.804], [-3.843, 0.0, -5.749], [-7.685, -5.424, -5.779], [-0.004, -0.03, -5.811], [-3.84, -5.404, -5.738], [-7.68, -0.006, -5.776], [-3.846, -1.36, -3.846], [-7.693, -6.8, -3.846], [-7.693, 4.08, -3.846], [-3.846, -6.8, -3.846], [-7.693, -1.36, -3.846], [-5.77, -8.159, -3.846], [-5.77, -2.72, -3.846], [-9.616, -2.72, -3.846], [-1.923, -2.72, -3.846], [-5.77, 2.72, -3.846], [-5.77, -9.519, -1.923], [-5.77, -4.08, -1.923], [-9.616, -4.08, -1.923], [-1.923, -4.08, -1.923], [-5.77, 1.36, -1.923], [-3.846, -5.44, -1.923], [-3.846, 0.0, -1.923], [-7.693, 0.0, -1.923], [0.0, 0.0, -1.923], [-7.693, -5.44, -1.923], [-3.846, -6.8, 0.0], [-3.846, -1.36, 0.0], [-7.693, -1.36, 0.0], [-7.693, 4.08, 0.0], [-7.693, -6.8, 0.0], [-1.923, -2.72, 0.0], [-5.77, -8.159, 0.0], [-5.77, 2.72, 0.0], [-9.616, -2.72, 0.0], [-5.77, -2.72, 0.0], [-1.923, -4.08, 1.923], [-5.77, -9.519, 1.923], [-5.77, 1.36, 1.923], [-9.616, -4.08, 1.923], [-5.77, -4.08, 1.923], [0.0, 0.0, 1.923], [-3.846, -5.44, 1.923], [-7.693, -5.44, 1.923], [-7.693, 0.0, 1.923], [-3.846, 0.0, 1.923], [-7.693, 4.08, 3.846], [-3.846, -6.8, 3.846], [-7.693, -6.8, 3.846], [-7.693, -1.36, 3.846], [-3.846, -1.36, 3.846], [-9.616, -2.72, 3.846], [-1.923, -2.72, 3.846], [-5.77, -2.72, 3.846], [-5.77, 2.72, 3.846], [-5.77, -8.159, 3.846], [-9.606, -4.078, 5.784], [-1.938, -4.057, 5.764], [-5.75, -4.094, 5.795], [-5.788, 1.383, 5.792], [-5.768, -9.548, 5.734], [-7.703, 0.012, 5.762], [0.007, 0.005, 5.77], [-3.872, 0.01, 5.759], [-7.686, -5.446, 5.77], [-3.826, -5.466, 5.795], [-7.679, -1.388, 7.651], [-1.953, -2.654, 7.664], [-7.654, -6.832, 7.668], [-5.739, -8.21, 7.638], [-3.818, -6.866, 7.715], [-5.809, 2.76, 7.722], [-5.765, -2.727, 7.736], [-3.904, -1.281, 7.722], [-7.713, 4.15, 7.737], [-9.571, -2.804, 7.769], [-1.951, -4.203, 9.428], [-7.719, -0.039, 9.565], [-3.959, 0.244, 9.585], [-3.869, -5.481, 9.629], [-5.813, -9.406, 9.662], [-5.74, -4.116, 9.682], [-7.533, -5.664, 9.696], [-5.997, 1.587, 9.772], [-9.449, -4.156, 9.747], [-11.472, -5.426, 9.763], [-6.378, -7.47, 11.008], [-7.886, -1.818, 11.104], [-1.777, -2.746, 11.183], [-7.247, 3.497, 11.172], [-3.636, -1.332, 11.239], [-5.667, -2.54, 11.509], [-4.117, -6.934, 11.463], [-9.859, -3.286, 12.125], [-8.203, -4.805, 12.854], [-7.278, -8.073, 12.876], [-2.933, -0.301, 12.982], [-2.016, -3.877, 12.984], [-8.812, -1.324, 13.004], [-6.99, 3.804, 13.556], [-4.575, -5.983, 13.634], [-6.235, 0.587, 13.776], [-3.929, -9.234, 13.72], [-5.526, -2.716, 13.774], [-9.736, -4.974, 14.748], [-5.03, 2.362, 14.789], [-1.128, -0.415, 14.676], [-6.567, -4.813, 14.666], [-2.683, -7.464, 14.783], [-8.149, 1.97, 14.788], [-3.613, -3.994, 14.868], [-5.881, -7.657, 14.81], [-4.376, -0.681, 14.853], [-7.426, -1.11, 14.99], [-3.068, 1.154, 15.719], [-7.805, -6.513, 15.752], [-2.363, -2.13, 15.769], [-8.437, -3.212, 15.74], [-9.384, 0.086, 15.78], [-4.266, -7.559, 16.677], [-5.202, -4.291, 16.682], [-11.236, -5.434, 16.658], [-5.836, -1.041, 16.767], [-6.608, 2.237, 16.684], [-9.286, -6.766, 17.677], [-10.064, -3.53, 17.464], [-4.69, 0.934, 17.485], [-3.274, -5.499, 17.634], [-3.93, -2.478, 17.588], [-6.218, -6.302, 17.61], [-7.087, -2.807, 17.803], [-5.452, -9.409, 17.776], [-7.776, 0.254, 17.615], [-0.858, -1.825, 17.716], [-7.406, -8.121, 18.605], [-8.164, -4.847, 18.664], [-2.802, -0.498, 18.588], [-9.054, -1.565, 18.643], [-2.009, -3.754, 18.611], [-4.744, -5.918, 19.596], [-5.439, -2.663, 19.595], [-3.822, -9.19, 19.564], [-6.195, 0.609, 19.548], [-6.968, 3.884, 19.577], [-9.675, -5.19, 20.749], [-2.878, -7.217, 20.748], [-5.05, 2.553, 20.546], [-3.52, -4.1, 20.558], [-4.264, -0.755, 20.647], [-6.65, -4.476, 20.624], [-7.394, -1.344, 20.458], [-5.791, -7.934, 20.379], [-8.138, 1.984, 20.484], [-1.205, -0.239, 20.414], [-7.737, -6.454, 21.563], [-8.557, -3.184, 21.552], [-3.132, 1.179, 21.471], [-9.283, 0.074, 21.453], [-2.371, -2.144, 21.39]]}}, {"contact_face": "(10-10)", "contact_strains_percent": [3.8, -3.9], "area_angstrom2": 62.8, "formula": "S26Si76Ti23", "electron_barrier_eV": 0.49, "hole_barrier_eV": 0.63, "interface_energy_J_per_m2": 1.48, "rough_electron_barriers_at_the_semiconductors_upper_and_lower_faces_from_the_field_in_its_middle_eV": [0.56, 0.41], "k_mesh": [4, 4, 1], "largest_force_eV_per_angstrom": 0.085, "relaxation_settled": true, "thickest_mixed_layer_angstrom": 0.0, "contact_atoms": 49, "contact_atoms_over_3.6_angstrom_from_the_semiconductors": 35, "structure_from_the_learned_potential": {"lattice_angstrom": [[3.846, 5.44, 0.0], [-7.693, 5.44, 0.0], [-0.057, 3.128, 36.779]], "species": ["S", "S", "S", "Ti", "Ti", "Ti", "Ti", "Ti", "Ti", "S", "S", "S", "S", "S", "S", "Si", "Si", "Si", "Si", "Si", "Si", "Si", "Si", "Si", "Si", "Si", "Si", "Si", "Si", "Si", "Si", "Si", "Si", "Si", "Si", "Si", "Si", "Si", "Si", "Si", "Si", "Si", "Si", "Si", "Si", "Si", "Si", "Si", "Si", "Si", "Si", "Si", "Si", "Si", "Si", "Si", "Si", "Si", "Si", "Si", "Si", "Si", "Si", "Si", "Si", "Si", "Si", "Si", "Si", "Si", "Si", "Si", "Si", "Si", "Si", "Si", "Si", "Si", "Si", "Si", "Si", "Si", "Si", "Si", "Si", "Si", "Si", "Si", "Si", "Si", "Si", "S", "S", "Ti", "Ti", "Ti", "Ti", "Ti", "S", "S", "S", "S", "S", "S", "Ti", "Ti", "Ti", "Ti", "Ti", "Ti", "S", "S", "S", "S", "S", "S", "Ti", "Ti", "Ti", "Ti", "Ti", "Ti", "S", "S", "S"], "cartesian_positions_angstrom": [[-2.655, 6.699, -15.405], [-5.198, 8.492, -15.398], [-0.067, 4.844, -15.405], [-2.349, 4.433, -14.544], [-0.39, 7.115, -14.537], [0.282, 2.521, -14.54], [2.217, 5.329, -14.53], [-2.98, 9.003, -14.475], [-4.926, 6.246, -14.45], [-2.001, 2.14, -13.451], [-7.136, 5.784, -13.406], [-4.58, 3.92, -13.315], [-1.462, 5.818, -12.678], [-3.786, 7.636, -12.583], [1.235, 3.922, -12.55], [-0.528, 4.448, -11.373], [-2.097, 2.712, -11.306], [-4.941, 8.619, -11.091], [-4.286, 3.551, -11.068], [-3.891, 10.601, -9.818], [-3.805, 5.525, -9.743], [-5.782, 6.81, -9.711], [-1.78, 7.115, -9.74], [2.015, 6.652, -9.573], [-0.038, 5.564, -9.429], [-3.804, 4.157, -7.754], [-5.792, 8.107, -7.71], [-1.912, 2.702, -7.707], [-3.86, 9.508, -7.715], [-1.902, 8.227, -7.684], [-0.006, 4.059, -7.637], [-1.908, 6.821, -5.782], [-5.771, 6.782, -5.768], [-1.926, 1.36, -5.768], [-3.823, 5.452, -5.779], [-0.012, -0.005, -5.785], [-0.002, 5.444, -5.746], [-3.846, 4.08, -3.846], [-3.846, 9.519, -3.846], [0.0, 4.08, -3.846], [-1.923, 8.159, -3.846], [1.923, 2.72, -3.846], [-1.923, 2.72, -3.846], [-1.923, 6.8, -1.923], [-5.77, 6.8, -1.923], [-1.923, 1.36, -1.923], [-3.846, 5.44, -1.923], [0.0, 0.0, -1.923], [0.0, 5.44, -1.923], [-3.846, 4.08, 0.0], [-3.846, 9.519, 0.0], [0.0, 4.08, 0.0], [-1.923, 8.159, 0.0], [1.923, 2.72, 0.0], [-1.923, 2.72, 0.0], [-1.923, 6.8, 1.923], [-5.77, 6.8, 1.923], [-1.923, 1.36, 1.923], [-3.846, 5.44, 1.923], [0.0, 0.0, 1.923], [0.0, 5.44, 1.923], [-3.846, 4.08, 3.846], [-3.846, 9.519, 3.846], [0.0, 4.08, 3.846], [-1.923, 8.159, 3.846], [1.923, 2.72, 3.846], [-1.923, 2.72, 3.846], [-1.927, 6.805, 5.792], [-5.771, 6.798, 5.769], [-1.928, 1.357, 5.767], [-3.85, 5.433, 5.784], [-0.0, 0.002, 5.748], [-0.009, 5.441, 5.777], [-3.848, 9.501, 7.643], [-1.93, 2.724, 7.686], [1.905, 2.726, 7.684], [-0.005, 4.092, 7.71], [-3.857, 4.079, 7.722], [-1.919, 8.131, 7.754], [3.836, 5.458, 9.519], [-5.778, 6.814, 9.609], [1.885, 6.821, 9.619], [-3.873, 5.466, 9.638], [0.016, 5.375, 9.699], [-1.912, 6.764, 9.717], [-3.842, 9.294, 11.24], [-2.026, 2.961, 11.412], [-4.063, 4.288, 11.651], [0.103, 4.078, 11.703], [-5.724, 7.896, 11.706], [-1.872, 8.042, 11.726], [-3.933, 10.696, 12.911], [1.209, 7.14, 13.09], [-5.503, 5.802, 13.787], [-3.76, 8.445, 13.867], [-1.009, 6.579, 13.905], [1.475, 4.845, 13.953], [-2.991, 3.916, 14.05], [-3.306, 6.219, 14.737], [-0.753, 4.365, 14.833], [1.766, 2.562, 14.822], [-2.661, 9.822, 15.615], [-0.166, 7.984, 15.715], [2.432, 6.167, 15.749], [-4.925, 9.353, 16.652], [0.201, 5.718, 16.685], [-2.398, 7.56, 16.666], [-6.838, 6.604, 16.721], [-1.757, 3.02, 16.749], [-4.294, 4.842, 16.626], [-4.617, 7.086, 17.634], [0.513, 3.443, 17.643], [-2.062, 5.288, 17.637], [-3.975, 10.703, 18.544], [1.149, 7.083, 18.561], [-1.418, 8.909, 18.525], [1.474, 4.818, 19.535], [-1.105, 6.646, 19.506], [-3.645, 8.447, 19.519], [-0.442, 2.095, 19.515], [-3.023, 3.912, 19.509], [-5.589, 5.732, 19.508], [-5.885, 8.002, 20.49], [-0.774, 4.364, 20.448], [-3.347, 6.176, 20.465]]}, "structure_relaxed_in_r2scan": {"lattice_angstrom": [[3.846, 5.44, 0.0], [-7.693, 5.44, 0.0], [-0.052, 3.13, 36.786]], "species": ["S", "S", "S", "Ti", "Ti", "Ti", "Ti", "Ti", "Ti", "S", "S", "S", "S", "S", "S", "Si", "Si", "Si", "Si", "Si", "Si", "Si", "Si", "Si", "Si", "Si", "Si", "Si", "Si", "Si", "Si", "Si", "Si", "Si", "Si", "Si", "Si", "Si", "Si", "Si", "Si", "Si", "Si", "Si", "Si", "Si", "Si", "Si", "Si", "Si", "Si", "Si", "Si", "Si", "Si", "Si", "Si", "Si", "Si", "Si", "Si", "Si", "Si", "Si", "Si", "Si", "Si", "Si", "Si", "Si", "Si", "Si", "Si", "Si", "Si", "Si", "Si", "Si", "Si", "Si", "Si", "Si", "Si", "Si", "Si", "Si", "Si", "Si", "Si", "Si", "Si", "S", "S", "Ti", "Ti", "Ti", "Ti", "Ti", "S", "S", "S", "S", "S", "S", "Ti", "Ti", "Ti", "Ti", "Ti", "Ti", "S", "S", "S", "S", "S", "S", "Ti", "Ti", "Ti", "Ti", "Ti", "Ti", "S", "S", "S"], "cartesian_positions_angstrom": [[-2.655, 6.708, -15.397], [-5.197, 8.497, -15.386], [-0.064, 4.852, -15.397], [-2.358, 4.434, -14.541], [-0.374, 7.127, -14.556], [0.283, 2.518, -14.546], [2.225, 5.334, -14.522], [-2.994, 9.016, -14.481], [-4.919, 6.247, -14.421], [-2.007, 2.147, -13.469], [-7.138, 5.786, -13.41], [-4.57, 3.929, -13.349], [-1.457, 5.838, -12.674], [-3.768, 7.645, -12.558], [1.229, 3.91, -12.547], [-0.533, 4.451, -11.398], [-2.119, 2.709, -11.32], [-4.948, 8.631, -11.105], [-4.324, 3.55, -11.095], [-3.884, 10.625, -9.806], [-3.825, 5.51, -9.734], [-5.786, 6.812, -9.695], [-1.808, 7.048, -9.73], [2.001, 6.652, -9.573], [-0.032, 5.533, -9.423], [-3.82, 4.147, -7.742], [-5.78, 8.104, -7.695], [-1.926, 2.701, -7.71], [-3.858, 9.509, -7.71], [-1.908, 8.21, -7.686], [-0.002, 4.047, -7.629], [-1.908, 6.818, -5.782], [-5.768, 6.781, -5.762], [-1.929, 1.362, -5.769], [-3.824, 5.445, -5.776], [-0.012, -0.006, -5.785], [-0.002, 5.441, -5.746], [-3.846, 4.08, -3.846], [-3.846, 9.519, -3.846], [0.0, 4.08, -3.846], [-1.923, 8.159, -3.846], [1.923, 2.72, -3.846], [-1.923, 2.72, -3.846], [-1.923, 6.8, -1.923], [-5.77, 6.8, -1.923], [-1.923, 1.36, -1.923], [-3.846, 5.44, -1.923], [0.0, 0.0, -1.923], [0.0, 5.44, -1.923], [-3.846, 4.08, 0.0], [-3.846, 9.519, 0.0], [0.0, 4.08, 0.0], [-1.923, 8.159, 0.0], [1.923, 2.72, 0.0], [-1.923, 2.72, 0.0], [-1.923, 6.8, 1.923], [-5.77, 6.8, 1.923], [-1.923, 1.36, 1.923], [-3.846, 5.44, 1.923], [0.0, 0.0, 1.923], [0.0, 5.44, 1.923], [-3.846, 4.08, 3.846], [-3.846, 9.519, 3.846], [0.0, 4.08, 3.846], [-1.923, 8.159, 3.846], [1.923, 2.72, 3.846], [-1.923, 2.72, 3.846], [-1.926, 6.804, 5.789], [-5.768, 6.796, 5.766], [-1.924, 1.353, 5.763], [-3.846, 5.431, 5.778], [0.003, -0.002, 5.747], [-0.009, 5.439, 5.776], [-3.845, 9.499, 7.641], [-1.919, 2.712, 7.683], [1.906, 2.729, 7.675], [-0.004, 4.093, 7.711], [-3.844, 4.064, 7.702], [-1.914, 8.129, 7.751], [3.848, 5.445, 9.526], [-5.754, 6.796, 9.58], [1.894, 6.808, 9.616], [-3.851, 5.458, 9.593], [0.019, 5.367, 9.702], [-1.9, 6.763, 9.706], [-3.846, 9.289, 11.255], [-2.018, 2.951, 11.408], [-4.05, 4.292, 11.605], [0.119, 4.045, 11.694], [-5.713, 7.87, 11.672], [-1.864, 8.044, 11.726], [-3.96, 10.72, 12.927], [1.163, 7.157, 13.106], [-5.492, 5.822, 13.8], [-3.778, 8.458, 13.869], [-1.04, 6.569, 13.935], [1.44, 4.883, 13.972], [-3.037, 3.937, 14.044], [-3.313, 6.237, 14.778], [-0.788, 4.356, 14.826], [1.762, 2.578, 14.808], [-2.674, 9.818, 15.63], [-0.17, 7.998, 15.726], [2.443, 6.195, 15.762], [-4.938, 9.363, 16.608], [0.206, 5.712, 16.615], [-2.397, 7.562, 16.637], [-6.806, 6.608, 16.676], [-1.771, 3.053, 16.731], [-4.284, 4.86, 16.606], [-4.612, 7.108, 17.647], [0.514, 3.463, 17.651], [-2.055, 5.307, 17.649], [-3.964, 10.723, 18.542], [1.148, 7.094, 18.557], [-1.415, 8.908, 18.533], [1.479, 4.836, 19.594], [-1.087, 6.653, 19.544], [-3.636, 8.461, 19.554], [-0.45, 2.102, 19.561], [-3.017, 3.918, 19.543], [-5.584, 5.74, 19.542], [-5.877, 8.003, 20.496], [-0.776, 4.379, 20.453], [-3.338, 6.194, 20.462]]}}, {"contact_face": "(0001)", "contact_strains_percent": [-1.9, -3.9], "area_angstrom2": 104.6, "formula": "S60Si132Ti49", "electron_barrier_eV": 0.5, "hole_barrier_eV": 0.62, "interface_energy_J_per_m2": 1.43, "rough_electron_barriers_at_the_semiconductors_upper_and_lower_faces_from_the_field_in_its_middle_eV": [0.39, 0.6], "k_mesh": [4, 2, 1], "largest_force_eV_per_angstrom": 0.094, "relaxation_settled": true, "thickest_mixed_layer_angstrom": 0.0, "contact_atoms": 109, "contact_atoms_over_3.6_angstrom_from_the_semiconductors": 89, "structure_from_the_learned_potential": {"lattice_angstrom": [[-7.693, 5.44, 0.0], [-3.846, -10.879, 0.0], [-0.517, 2.597, 41.164]], "species": ["S", "S", "S", "S", "S", "S", "S", "S", "S", "S", "S", "S", "Ti", "Ti", "Ti", "Ti", "Ti", "Ti", "Ti", "Ti", "Ti", "Ti", "Ti", "Ti", "S", "S", "S", "S", "S", "S", "S", "S", "S", "S", "S", "S", "Ti", "Si", "Si", "Si", "Si", "Si", "Si", "Si", "Si", "Si", "Si", "Si", "Si", "Si", "Si", "Si", "Si", "Si", "Si", "Si", "Si", "Si", "Si", "Si", "Si", "Si", "Si", "Si", "Si", "Si", "Si", "Si", "Si", "Si", "Si", "Si", "Si", "Si", "Si", "Si", "Si", "Si", "Si", "Si", "Si", "Si", "Si", "Si", "Si", "Si", "Si", "Si", "Si", "Si", "Si", "Si", "Si", "Si", "Si", "Si", "Si", "Si", "Si", "Si", "Si", "Si", "Si", "Si", "Si", "Si", "Si", "Si", "Si", "Si", "Si", "Si", "Si", "Si", "Si", "Si", "Si", "Si", "Si", "Si", "Si", "Si", "Si", "Si", "Si", "Si", "Si", "Si", "Si", "Si", "Si", "Si", "Si", "Si", "Si", "Si", "Si", "Si", "Si", "Si", "Si", "Si", "Si", "Si", "Si", "Si", "Si", "Si", "Si", "Si", "Si", "Si", "Si", "Si", "Si", "Si", "Si", "Si", "Si", "Si", "Si", "Si", "Si", "Si", "Si", "Si", "Si", "Si", "Si", "S", "S", "S", "S", "S", "S", "S", "S", "S", "S", "S", "S", "Ti", "Ti", "Ti", "Ti", "Ti", "Ti", "Ti", "Ti", "Ti", "Ti", "Ti", "Ti", "S", "S", "S", "S", "S", "S", "S", "S", "S", "S", "S", "S", "Ti", "Ti", "Ti", "Ti", "Ti", "Ti", "Ti", "Ti", "Ti", "Ti", "Ti", "Ti", "S", "S", "S", "S", "S", "S", "S", "S", "S", "S", "S", "S", "Ti", "Ti", "Ti", "Ti", "Ti", "Ti", "Ti", "Ti", "Ti", "Ti", "Ti", "Ti"], "cartesian_positions_angstrom": [[-6.183, 2.166, -16.41], [-4.284, -5.996, -16.412], [-9.081, 0.795, -16.414], [-7.178, -7.332, -16.391], [-4.634, -9.1, -16.396], [-3.654, 0.387, -16.386], [-3.954, -2.809, -16.396], [-1.076, -1.419, -16.389], [-9.396, -2.359, -16.383], [-9.73, -5.497, -16.379], [-6.516, -1.0, -16.383], [-6.848, -4.17, -16.375], [-7.984, 2.266, -14.8], [-3.23, -4.549, -14.771], [-3.862, -10.661, -14.756], [-8.982, -7.197, -14.749], [-6.1, -5.87, -14.727], [-2.953, -1.246, -14.729], [-5.773, -2.658, -14.712], [-3.493, -7.641, -14.71], [-8.33, -0.876, -14.707], [-6.472, -8.978, -14.683], [-5.471, 0.488, -14.686], [-8.666, -4.0, -14.668], [-2.138, -3.0, -13.392], [-7.066, 3.909, -13.393], [-5.027, -4.366, -13.274], [-1.854, 0.21, -13.254], [-7.305, 0.672, -13.233], [-5.316, -7.518, -13.219], [-7.898, -5.758, -13.194], [-2.492, -6.048, -13.179], [-7.47, -2.538, -13.156], [-4.539, 2.016, -13.149], [-4.692, -1.228, -13.131], [-10.503, -3.892, -13.122], [-9.316, -2.275, -11.91], [-1.993, -2.736, -11.222], [-7.523, 3.796, -11.232], [-5.436, 2.662, -11.142], [-7.607, -6.556, -11.108], [-4.222, -1.909, -10.986], [-5.405, -7.4, -10.978], [-7.773, -0.412, -9.875], [-4.066, -5.637, -9.701], [-5.708, -9.466, -9.722], [-5.519, -3.756, -9.695], [-9.635, -3.744, -9.71], [-1.953, -4.46, -9.669], [-11.417, -5.323, -9.661], [-3.83, -0.056, -9.571], [-7.639, -4.943, -9.516], [-5.841, 1.082, -9.526], [-1.906, -2.848, -7.787], [-7.678, -6.696, -7.778], [-7.705, 4.069, -7.779], [-5.767, 2.723, -7.764], [-5.805, -8.172, -7.707], [-7.688, -1.361, -7.712], [-3.904, -6.792, -7.649], [-9.648, -2.669, -7.638], [-5.708, -2.662, -7.633], [-3.746, -1.372, -7.623], [-5.776, -4.079, -5.76], [-5.75, 1.386, -5.794], [-1.901, -4.087, -5.779], [-5.767, -9.514, -5.768], [-9.638, -4.09, -5.771], [-3.822, 0.018, -5.742], [-7.706, -5.441, -5.776], [-0.015, -0.03, -5.804], [-3.854, -5.416, -5.754], [-7.668, 0.004, -5.786], [-3.846, -1.36, -3.846], [-7.693, -6.8, -3.846], [-7.693, 4.08, -3.846], [-3.846, -6.8, -3.846], [-7.693, -1.36, -3.846], [-5.77, -8.159, -3.846], [-5.77, -2.72, -3.846], [-9.616, -2.72, -3.846], [-1.923, -2.72, -3.846], [-5.77, 2.72, -3.846], [-5.77, -9.519, -1.923], [-5.77, -4.08, -1.923], [-9.616, -4.08, -1.923], [-1.923, -4.08, -1.923], [-5.77, 1.36, -1.923], [-3.846, -5.44, -1.923], [-3.846, 0.0, -1.923], [-7.693, 0.0, -1.923], [0.0, 0.0, -1.923], [-7.693, -5.44, -1.923], [-3.846, -6.8, 0.0], [-3.846, -1.36, 0.0], [-7.693, -1.36, 0.0], [-7.693, 4.08, 0.0], [-7.693, -6.8, 0.0], [-1.923, -2.72, 0.0], [-5.77, -8.159, 0.0], [-5.77, 2.72, 0.0], [-9.616, -2.72, 0.0], [-5.77, -2.72, 0.0], [-1.923, -4.08, 1.923], [-5.77, -9.519, 1.923], [-5.77, 1.36, 1.923], [-9.616, -4.08, 1.923], [-5.77, -4.08, 1.923], [0.0, 0.0, 1.923], [-3.846, -5.44, 1.923], [-7.693, -5.44, 1.923], [-7.693, 0.0, 1.923], [-3.846, 0.0, 1.923], [-7.693, 4.08, 3.846], [-3.846, -6.8, 3.846], [-7.693, -6.8, 3.846], [-7.693, -1.36, 3.846], [-3.846, -1.36, 3.846], [-9.616, -2.72, 3.846], [-1.923, -2.72, 3.846], [-5.77, -2.72, 3.846], [-5.77, 2.72, 3.846], [-5.77, -8.159, 3.846], [-9.6, -4.076, 5.774], [-1.94, -4.078, 5.778], [-5.786, -4.073, 5.781], [-5.774, 1.347, 5.767], [-5.765, -9.527, 5.762], [-7.709, 0.003, 5.787], [0.007, 0.01, 5.757], [-3.848, -0.002, 5.773], [-7.692, -5.456, 5.784], [-3.858, -5.44, 5.755], [-7.704, 4.045, 7.638], [-7.672, -6.862, 7.69], [-3.825, -6.808, 7.664], [-5.809, -2.681, 7.696], [-5.791, 2.708, 7.683], [-1.948, -2.705, 7.701], [-3.884, -1.349, 7.71], [-5.749, -8.2, 7.702], [-9.585, -2.735, 7.718], [-7.717, -1.293, 7.764], [-3.817, -5.343, 9.51], [-9.558, -4.25, 9.55], [-7.682, 5.341, 9.57], [-5.781, -4.055, 9.597], [-1.942, 1.241, 9.59], [-7.586, -5.563, 9.641], [-3.971, 0.021, 9.634], [-5.813, 1.488, 9.696], [-1.945, -3.912, 9.731], [-7.754, 0.021, 9.784], [-3.764, -7.02, 11.115], [-9.763, -3.061, 11.527], [-5.547, -8.418, 11.56], [-2.104, -2.289, 11.615], [-7.877, -1.613, 11.641], [-5.884, -2.859, 11.653], [-7.646, 4.283, 11.696], [-5.6, 2.89, 11.693], [-7.322, -6.752, 11.716], [-4.23, -1.078, 11.717], [-3.793, -9.821, 12.736], [-6.023, -4.944, 12.928], [-5.511, 0.866, 12.933], [-3.809, -5.737, 12.982], [-2.191, -4.055, 13.08], [-7.808, 0.204, 13.096], [-3.372, -6.666, 15.001], [-3.671, -9.878, 15.004], [-5.226, 1.374, 15.106], [-2.663, -0.377, 15.116], [-6.242, -8.067, 15.121], [-2.916, -3.552, 15.143], [-7.799, 3.223, 15.14], [-8.458, -3.077, 15.144], [-8.786, -6.273, 15.144], [-5.967, -4.867, 15.162], [-5.543, -1.745, 15.173], [-8.06, 0.022, 15.267], [-4.384, -8.194, 16.56], [-9.566, -4.572, 16.566], [-0.835, -0.506, 16.571], [-5.978, 3.076, 16.596], [-3.406, 1.289, 16.601], [-3.701, -1.864, 16.607], [-9.278, -1.433, 16.618], [-6.964, -6.423, 16.614], [-4.056, -5.054, 16.619], [-6.649, -3.206, 16.636], [-8.83, 1.739, 16.687], [-6.237, -0.071, 16.702], [-5.424, -9.719, 18.256], [-10.568, -6.104, 18.259], [-7.71, -4.736, 18.271], [-5.131, -6.548, 18.27], [-4.8, -3.369, 18.279], [-10.279, -2.931, 18.271], [-8.003, -7.922, 18.283], [-1.895, -2.009, 18.289], [-2.248, -5.194, 18.292], [-7.392, -1.564, 18.299], [-4.436, -0.213, 18.307], [-7.014, 1.606, 18.314], [-6.954, -6.4, 19.893], [-9.528, -4.597, 19.89], [-5.971, 3.124, 19.903], [-6.284, -0.08, 19.898], [-6.633, -3.245, 19.894], [-4.391, -8.22, 19.887], [-0.839, -0.5, 19.891], [-8.864, 1.75, 19.898], [-9.21, -1.434, 19.897], [-3.392, 1.304, 19.9], [-3.72, -1.887, 19.906], [-4.074, -5.046, 19.89], [-6.206, -8.071, 21.532], [-8.775, -6.26, 21.531], [-5.233, 1.43, 21.522], [-5.557, -1.747, 21.528], [-5.886, -4.907, 21.529], [-3.646, -9.883, 21.536], [-7.804, 3.252, 21.528], [-8.118, 0.066, 21.516], [-8.453, -3.098, 21.523], [-2.668, -0.374, 21.533], [-2.989, -3.558, 21.529], [-3.322, -6.721, 21.525], [-6.957, -6.4, 23.16], [-9.516, -4.578, 23.166], [-5.977, 3.091, 23.157], [-6.303, -0.072, 23.166], [-6.634, -3.234, 23.163], [-4.384, -8.195, 23.17], [-0.85, -0.509, 23.164], [-8.851, 1.723, 23.157], [-9.18, -1.421, 23.166], [-3.416, 1.306, 23.166], [-3.734, -1.884, 23.155], [-4.048, -5.054, 23.159]]}, "structure_relaxed_in_r2scan": {"lattice_angstrom": [[-7.693, 5.44, 0.0], [-3.846, -10.879, 0.0], [-0.52, 2.597, 41.18]], "species": ["S", "S", "S", "S", "S", "S", "S", "S", "S", "S", "S", "S", "Ti", "Ti", "Ti", "Ti", "Ti", "Ti", "Ti", "Ti", "Ti", "Ti", "Ti", "Ti", "S", "S", "S", "S", "S", "S", "S", "S", "S", "S", "S", "S", "Ti", "Si", "Si", "Si", "Si", "Si", "Si", "Si", "Si", "Si", "Si", "Si", "Si", "Si", "Si", "Si", "Si", "Si", "Si", "Si", "Si", "Si", "Si", "Si", "Si", "Si", "Si", "Si", "Si", "Si", "Si", "Si", "Si", "Si", "Si", "Si", "Si", "Si", "Si", "Si", "Si", "Si", "Si", "Si", "Si", "Si", "Si", "Si", "Si", "Si", "Si", "Si", "Si", "Si", "Si", "Si", "Si", "Si", "Si", "Si", "Si", "Si", "Si", "Si", "Si", "Si", "Si", "Si", "Si", "Si", "Si", "Si", "Si", "Si", "Si", "Si", "Si", "Si", "Si", "Si", "Si", "Si", "Si", "Si", "Si", "Si", "Si", "Si", "Si", "Si", "Si", "Si", "Si", "Si", "Si", "Si", "Si", "Si", "Si", "Si", "Si", "Si", "Si", "Si", "Si", "Si", "Si", "Si", "Si", "Si", "Si", "Si", "Si", "Si", "Si", "Si", "Si", "Si", "Si", "Si", "Si", "Si", "Si", "Si", "Si", "Si", "Si", "Si", "Si", "Si", "Si", "Si", "Si", "S", "S", "S", "S", "S", "S", "S", "S", "S", "S", "S", "S", "Ti", "Ti", "Ti", "Ti", "Ti", "Ti", "Ti", "Ti", "Ti", "Ti", "Ti", "Ti", "S", "S", "S", "S", "S", "S", "S", "S", "S", "S", "S", "S", "Ti", "Ti", "Ti", "Ti", "Ti", "Ti", "Ti", "Ti", "Ti", "Ti", "Ti", "Ti", "S", "S", "S", "S", "S", "S", "S", "S", "S", "S", "S", "S", "Ti", "Ti", "Ti", "Ti", "Ti", "Ti", "Ti", "Ti", "Ti", "Ti", "Ti", "Ti"], "cartesian_positions_angstrom": [[-6.186, 2.162, -16.408], [-4.279, -5.991, -16.407], [-9.073, 0.797, -16.421], [-7.168, -7.337, -16.386], [-4.623, -9.118, -16.404], [-3.642, 0.382, -16.389], [-3.954, -2.808, -16.404], [-1.075, -1.422, -16.411], [-9.39, -2.355, -16.38], [-9.723, -5.508, -16.39], [-6.513, -0.99, -16.396], [-6.84, -4.172, -16.391], [-8.0, 2.262, -14.807], [-3.23, -4.533, -14.761], [-3.901, -10.72, -14.774], [-8.982, -7.22, -14.744], [-6.088, -5.838, -14.725], [-2.915, -1.235, -14.734], [-5.764, -2.684, -14.724], [-3.502, -7.651, -14.7], [-8.304, -0.835, -14.702], [-6.458, -9.025, -14.682], [-5.471, 0.499, -14.692], [-8.659, -4.021, -14.672], [-2.126, -2.991, -13.367], [-7.061, 3.894, -13.37], [-5.016, -4.355, -13.22], [-1.847, 0.208, -13.189], [-7.287, 0.687, -13.198], [-5.313, -7.511, -13.214], [-7.896, -5.759, -13.19], [-2.47, -6.056, -13.174], [-7.468, -2.534, -13.172], [-4.531, 2.013, -13.131], [-4.68, -1.23, -13.13], [-10.518, -3.915, -13.142], [-9.319, -2.33, -11.96], [-2.001, -2.751, -11.198], [-7.542, 3.8, -11.213], [-5.453, 2.657, -11.129], [-7.623, -6.555, -11.108], [-4.223, -1.903, -10.979], [-5.422, -7.408, -10.978], [-7.755, -0.428, -9.877], [-4.08, -5.642, -9.69], [-5.714, -9.465, -9.706], [-5.526, -3.755, -9.69], [-9.652, -3.738, -9.713], [-1.945, -4.486, -9.67], [-11.425, -5.321, -9.647], [-3.838, -0.048, -9.567], [-7.651, -4.93, -9.528], [-5.861, 1.078, -9.516], [-1.925, -2.862, -7.787], [-7.679, -6.692, -7.774], [-7.718, 4.053, -7.781], [-5.768, 2.728, -7.767], [-5.812, -8.172, -7.693], [-7.688, -1.359, -7.709], [-3.913, -6.794, -7.641], [-9.65, -2.663, -7.641], [-5.713, -2.66, -7.627], [-3.748, -1.372, -7.624], [-5.773, -4.078, -5.758], [-5.751, 1.39, -5.793], [-1.903, -4.091, -5.774], [-5.773, -9.518, -5.762], [-9.642, -4.092, -5.777], [-3.826, 0.016, -5.742], [-7.704, -5.44, -5.773], [-0.021, -0.035, -5.807], [-3.855, -5.419, -5.75], [-7.669, 0.002, -5.788], [-3.846, -1.36, -3.846], [-7.693, -6.8, -3.846], [-7.693, 4.08, -3.846], [-3.846, -6.8, -3.846], [-7.693, -1.36, -3.846], [-5.77, -8.159, -3.846], [-5.77, -2.72, -3.846], [-9.616, -2.72, -3.846], [-1.923, -2.72, -3.846], [-5.77, 2.72, -3.846], [-5.77, -9.519, -1.923], [-5.77, -4.08, -1.923], [-9.616, -4.08, -1.923], [-1.923, -4.08, -1.923], [-5.77, 1.36, -1.923], [-3.846, -5.44, -1.923], [-3.846, 0.0, -1.923], [-7.693, 0.0, -1.923], [0.0, 0.0, -1.923], [-7.693, -5.44, -1.923], [-3.846, -6.8, 0.0], [-3.846, -1.36, 0.0], [-7.693, -1.36, 0.0], [-7.693, 4.08, 0.0], [-7.693, -6.8, 0.0], [-1.923, -2.72, 0.0], [-5.77, -8.159, 0.0], [-5.77, 2.72, 0.0], [-9.616, -2.72, 0.0], [-5.77, -2.72, 0.0], [-1.923, -4.08, 1.923], [-5.77, -9.519, 1.923], [-5.77, 1.36, 1.923], [-9.616, -4.08, 1.923], [-5.77, -4.08, 1.923], [0.0, 0.0, 1.923], [-3.846, -5.44, 1.923], [-7.693, -5.44, 1.923], [-7.693, 0.0, 1.923], [-3.846, 0.0, 1.923], [-7.693, 4.08, 3.846], [-3.846, -6.8, 3.846], [-7.693, -6.8, 3.846], [-7.693, -1.36, 3.846], [-3.846, -1.36, 3.846], [-9.616, -2.72, 3.846], [-1.923, -2.72, 3.846], [-5.77, -2.72, 3.846], [-5.77, 2.72, 3.846], [-5.77, -8.159, 3.846], [-9.601, -4.069, 5.779], [-1.941, -4.08, 5.775], [-5.788, -4.073, 5.782], [-5.774, 1.349, 5.767], [-5.765, -9.522, 5.766], [-7.708, 0.004, 5.785], [0.007, 0.015, 5.755], [-3.846, -0.001, 5.773], [-7.694, -5.455, 5.786], [-3.858, -5.443, 5.756], [-7.708, 4.052, 7.634], [-7.676, -6.854, 7.698], [-3.83, -6.802, 7.674], [-5.81, -2.679, 7.696], [-5.795, 2.711, 7.682], [-1.946, -2.708, 7.694], [-3.883, -1.347, 7.707], [-5.755, -8.2, 7.713], [-9.586, -2.731, 7.729], [-7.718, -1.284, 7.765], [-3.828, -5.327, 9.52], [-9.567, -4.242, 9.562], [-7.684, 5.338, 9.571], [-5.792, -4.042, 9.603], [-1.942, 1.244, 9.603], [-7.593, -5.557, 9.65], [-3.976, 0.023, 9.628], [-5.811, 1.497, 9.695], [-1.951, -3.901, 9.727], [-7.757, 0.036, 9.784], [-3.769, -7.014, 11.121], [-9.766, -3.055, 11.543], [-5.547, -8.404, 11.577], [-2.098, -2.288, 11.629], [-7.885, -1.612, 11.648], [-5.891, -2.855, 11.662], [-7.648, 4.294, 11.706], [-5.606, 2.889, 11.702], [-7.328, -6.756, 11.729], [-4.231, -1.082, 11.709], [-3.794, -9.814, 12.763], [-6.037, -4.935, 12.942], [-5.504, 0.864, 12.958], [-3.812, -5.722, 12.982], [-2.176, -4.051, 13.095], [-7.802, 0.193, 13.115], [-3.361, -6.671, 14.991], [-3.663, -9.884, 15.006], [-5.221, 1.366, 15.114], [-2.659, -0.378, 15.054], [-6.227, -8.066, 15.061], [-2.917, -3.554, 15.142], [-7.795, 3.219, 15.078], [-8.441, -3.073, 15.067], [-8.776, -6.27, 15.082], [-5.956, -4.866, 15.163], [-5.548, -1.738, 15.114], [-8.06, 0.039, 15.273], [-4.398, -8.196, 16.549], [-9.51, -4.573, 16.561], [-0.851, -0.541, 16.565], [-5.985, 3.115, 16.58], [-3.368, 1.284, 16.582], [-3.706, -1.838, 16.602], [-9.226, -1.476, 16.614], [-6.976, -6.442, 16.612], [-4.056, -5.076, 16.609], [-6.665, -3.187, 16.633], [-8.828, 1.787, 16.686], [-6.237, -0.116, 16.695], [-5.428, -9.722, 18.257], [-10.564, -6.103, 18.253], [-7.703, -4.737, 18.27], [-5.13, -6.562, 18.267], [-4.797, -3.367, 18.271], [-10.264, -2.937, 18.265], [-8.0, -7.922, 18.269], [-1.897, -1.997, 18.292], [-2.238, -5.196, 18.28], [-7.376, -1.574, 18.31], [-4.435, -0.21, 18.299], [-7.014, 1.612, 18.293], [-6.945, -6.407, 19.88], [-9.519, -4.6, 19.877], [-5.966, 3.119, 19.882], [-6.289, -0.058, 19.898], [-6.618, -3.261, 19.892], [-4.379, -8.231, 19.878], [-0.83, -0.499, 19.884], [-8.86, 1.742, 19.884], [-9.205, -1.429, 19.886], [-3.398, 1.306, 19.889], [-3.727, -1.884, 19.898], [-4.072, -5.044, 19.872], [-6.197, -8.071, 21.534], [-8.765, -6.26, 21.53], [-5.231, 1.439, 21.529], [-5.557, -1.74, 21.535], [-5.877, -4.909, 21.534], [-3.632, -9.885, 21.542], [-7.795, 3.252, 21.527], [-8.118, 0.072, 21.52], [-8.447, -3.093, 21.532], [-2.665, -0.37, 21.536], [-2.987, -3.554, 21.526], [-3.316, -6.717, 21.526], [-6.955, -6.399, 23.176], [-9.509, -4.593, 23.183], [-5.968, 3.096, 23.168], [-6.305, -0.064, 23.179], [-6.628, -3.246, 23.179], [-4.366, -8.207, 23.174], [-0.848, -0.515, 23.167], [-8.853, 1.73, 23.171], [-9.183, -1.417, 23.181], [-3.422, 1.3, 23.175], [-3.725, -1.883, 23.17], [-4.046, -5.051, 23.176]]}}], "notes_on_the_results": {"notes": ["at electron barriers under 0.11 eV the Fermi level is inside r²SCAN's own conduction band, whose electrons may hold the barrier up", "the search could add or remove atoms at the chemical potentials given, as if from a reservoir, and the interface energy includes what that gained; had the two crystals been their only source, with pure elements left over, the same cells would give 2.51 J/m², or less if those elements reacted in turn"]}, "run_times": ["structure search with the learned potential PET-MAD, 6 runs (125 to 262 atoms): 672 to 1,335 s each on 16 vCPUs (AMD EPYC, Intel Xeon).", "r²SCAN relaxation in our DFT code (262 atoms): 612 s on 60 vCPUs (AMD EPYC).", "r²SCAN single point in our DFT code (262 atoms): 996 s on 60 vCPUs (Intel Xeon).", "r²SCAN relaxation in our DFT code, 3 runs (125 to 241 atoms): 41 to 335 s each on 16 vCPUs (AMD EPYC, Intel Xeon).", "r²SCAN single point in our DFT code, 3 runs (125 to 241 atoms): 107 to 182 s each on 16 vCPUs (AMD EPYC, Intel Xeon)."]}